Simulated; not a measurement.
{"formula": "Hf2V3Ge4", "space_group": "P2_1/c", "property": "Bader charges", "method": {"name": "r²SCAN, with Bader's analysis of the density", "program": "our DFT code", "known_error": "In our tests on over 100 crystals, our DFT code's and VASP's mean charges of an element differed by 0.01 e in the median, and by about 0.3 e at most, in perchlorates, where our DFT code's match a calculation with all the electrons."}, "notes": ["Sites are numbered by element in the order of the structure's list, and are given only where an element's atoms differ by 0.05 e or more.", "A Bader charge is not an oxidation state: in a salt it's usually smaller, and in an alloy it also counts how the atoms share the space.", "Our own script averages the atoms' charges, and gives any maximum of the density on a bond between two like atoms of a non-metal or metalloid to those atoms.", "Electrons between the atoms, as in an electride, count as an atom's unless the density has a maximum there.", "The values leave out spin–orbit coupling."], "values": {"mean_charges_e": {"Hf": 1.44, "V": 0.83, "Ge": -1.35}, "charges_of_unlike_sites_e": {"Ge1": -1.3, "Ge2": -1.39}, "mean_basin_volumes_Å3": {"Hf": 14.3, "V": 11.2, "Ge": 19.4}}, "structure": {"cell": {"a": 6.704, "b": 6.707, "c": 6.611, "beta": 109.93}, "sites": [["Hf", "4e", 0.3123, 0.1715, 0.4467], ["V", "2a", 0, 0, 0], ["V", "4e", 0.2494, 0.6665, 0.2537], ["Ge", "4e", 0.001, 0.1339, 0.636], ["Ge", "4e", 0.4159, 0.5428, 0.6488]], "relaxed_in": "r²SCAN", "starting_structure": "a calculated one from the Alexandria database"}, "ground_state": {"method": "r²SCAN", "program": "our DFT code", "energy_above_hull_meV_per_atom": 0, "magnetic_order": "none"}, "run_times": {"this_property": ["Our DFT code, r²SCAN single point with Bader charges (18 atoms, 336 k-points): 62 s on 16 vCPUs (Intel Xeon)."]}}